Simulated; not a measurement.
{"formula": "Hg3Se2Cl2", "space_group": "I2_13", "property": "point defect", "of": {"defect": "Se vacancy"}, "method": {"name": "r²SCAN+rVV10 supercell at one k-point, searched from several starting structures in PBEsol, corrected for its size, and set against HSE06's band edges", "program": "VASP 6.6.1, with our DFT code for the band edges and the permittivity, and pydefect 0.10.1 for the correction", "known_error": "Seven anion vacancies' levels were 0.6 eV from measured ones on average; formation energies were 0.5 eV off for Schottky and Frenkel pairs, nearly all in halides, and a like calculation of neutral oxygen vacancies was 0.8 eV off."}, "notes": ["Charges from +2 to −2 were calculated, in a supercell of 56 atoms whose images lie 12.8 Å apart. There, at one mean-value k-point, away from Γ, VASP relaxed 14 defect structures with PBEsol, and then, with r²SCAN+rVV10, the best at each charge that the defect held. A relaxation stops, often at its first step in the second functional, once it is predicted to gain under 4 meV more in the first or 8 meV in the second, and that gain is counted. One that runs out of steps may have up to 50 meV left. The size correction (after Kumagai and Oba) uses a static permittivity of 14.2.", "The remaining notes are on the crystal's structure and ground state.", "The gap in r²SCAN+rVV10 is typically 20 to 30% too narrow, by our tests."], "caution": "Some of these results are doubtful; see the notes after them.", "structure": {"cell": {"a": 9.058}, "sites": [["Hg", "12b", 0.3084, 0, 0.25], ["Se", "8a", 0.2768, 0.2768, 0.2768], ["Cl", "8a", 0.0189, 0.0189, 0.0189]], "relaxed_in": "r²SCAN+rVV10", "starting_structure": "a measured one from the Crystallography Open Database"}, "values": {"host_band_gap_eV": 2.89, "stable_charges": [2, 0, -2], "further_charges_may_be_stable": true, "transition_levels": [{"charges": "+2/0", "above_valence_band_eV": 1.52, "below_conduction_band_eV": 1.37}, {"charges": "0/-2", "above_valence_band_eV": 2.5, "below_conduction_band_eV": 0.38}], "formation_energy_with_fermi_level_at_valence_band_top_eV": {"+2": -1.98, "0": 1.05, "-1": 3.64, "-2": 6.06}, "formation_energy_with_fermi_level_in_mid_gap_eV": 0.9, "growth_for_these_energies": {"favours_the_defect": "most", "chemical_potentials_from_elements_at_0_K_eV": {"Se": -0.58}, "in_equilibrium_with": ["elemental Hg", "solid HgCl from the Materials Project"]}, "opposite_growth": {"chemical_potentials_from_elements_at_0_K_eV": {"Se": 0.0}, "in_equilibrium_with": ["elemental Se"], "adds_to_formation_energy_eV": 0.58}, "capture_of_a_carrier": {"charge_before": -2, "captures": "hole", "zero_phonon_line_eV": 2.42, "relaxation_energy_eV": 0.54, "mean_phonon_energy_meV": 14, "huang_rhys_factor": null, "classical_barrier_to_nonradiative_capture_eV": 1.66, "emission_peak_if_radiative_eV": 1.89, "emission_width_at_300_K_eV": 0.4}}, "ground_state": {"method": "r²SCAN+rVV10", "program": "our DFT code", "energy_above_hull_meV_per_atom": 0, "magnetic_order": "none"}, "notes_on_the_results": {"notes": ["Aligned by the mean electrostatic potential, HSE06's valence-band top lies 0.39 eV below r²SCAN+rVV10's, and its conduction-band bottom 0.28 eV above r²SCAN+rVV10's, whose gap is 2.21 eV with the supercell's settings. These values leave out spin–orbit coupling, which narrows the ground state's gap by 0.02 eV. Unless it is said below, a deep level stays put while those edges move, so its depth changes by that edge's shift.", "The level (+2/0) takes more than one electron at once (negative U), and there the charge +1 lies 0.68 eV higher with its electron self-trapped (and its self-interaction taken out). The level (0/−2) takes more than one electron at once, but there the charge −1 lies 0.08 eV higher, so near that a negative U isn't shown.", "At a charge of +2, one Cl atom nearby moves 3.5 Å, into the empty site, and then has 3 Hg at 2.64 to 2.67 Å. At a charge of 0, its 3 nearest Hg (at first 2.54 Å away) move about 0.35 Å inwards. At a charge of −2, its 3 nearest Hg (at first 2.54 Å away) move by 0.2 to 0.8 Å inwards.", "At a charge of −2 the defect can capture a hole from the valence-band top, which frees 2.42 eV. The atoms then move, by 14.4 amu^½ Å in mass-weighted distance, and give 0.54 eV to phonons, so the emission peaks at 1.89 eV. Of that relaxation, 0.18 eV is the correction for the cell's size, mostly for the ions' polarisation beyond it. The motion and its forces are only those within the cell. By the forces that set off that motion, the phonons' mean energy is 14 meV, and so the Huang–Rhys factor is 39. That makes the band 0.20 eV wide at half its height in the cold, and 0.40 eV at 300 K. The two states' parabolas cross 1.7 eV up, which is the classical barrier to capture without light. Any error in HSE06's gap passes into these energies. This capture is at the level (−1/−2), 2.42 eV above the valence-band top and 0.46 eV below the conduction-band bottom. That isn't among the levels above, since the state at a charge of −1 misses being stable by 0.08 eV where it comes nearest. In that state, with one unpaired electron and 62% of the atoms' spin on two Hg and one Se, its 3 nearest Hg (at first 2.54 Å away) move by 0.2 to 0.5 Å inwards. Stiff modes rule the phonons' mean energy, and far softer ones the atoms' motion, so that Huang–Rhys factor can't be trusted. The hole is taken from its band's edge, though by this method it first traps itself in this crystal, by perhaps 0.24 eV, which would lower the zero-phonon line by as much. In our tests in GaN, this method's emission peaks were 0.15 to 0.9 eV too low.", "With the Fermi level at the valence-band top, the formation energy is 0.21 eV at a charge of +1. By these runs that charge is never stable.", "Cl₂ is taken as no richer than at 1000 K and 1 bar, and all else is at 0 K. With the Fermi level less than 0.99 eV above the valence-band top its energy is below zero, so it would form until it had pushed the Fermi level back.", "At a charge of +2 it has in effect become Cl on Se's site beside a vacancy of Cl. No barrier to that change was calculated, so a plain vacancy may persist, with other levels. Only the nearest neighbours are listed, so longer bonds may be left out. HSE06 often makes so wide a gap too narrow, by a few tenths of an eV or, in the widest, by over 2 eV, so levels may lie further from one edge or both than is given, and one just inside the true gap may be missed. The edges' error also passes into the formation energies of charged states, and of those with a shallow or localised carrier."]}, "run_times": {"this_property": ["Our DFT code, r²SCAN single point, 2 runs (14 atoms): 10 s (3×3×3 k-mesh) and 23 s (5×5×5 k-mesh) on 4 vCPUs (Intel Xeon).", "Our DFT code, r²SCAN single point with band energies, 2 runs (14 atoms, 3×3×3 k-mesh): 20 s (bands at 9 k-points) and 23 s (bands at 22 k-points) on 4 vCPUs (Intel Xeon).", "Our DFT code, HSE06 single point with band energies (14 atoms, 3×3×3 k-mesh, bands at 1 k-point): 30 s on 16 vCPUs (AMD EPYC).", "Our DFT code, r²SCAN single point with band energies (14 atoms, 4×4×4 k-mesh, bands at 4 k-points): 19 s on 4 vCPUs (Intel Xeon).", "Our DFT code, r²SCAN DFPT Γ-point phonons, permittivity and Born charges with their ground state (14 atoms, 4×4×4 k-mesh, further k-points of its own for the field's response): 45 s on 16 vCPUs (AMD EPYC).", "pydefect, finite-size charge corrections, 20 runs: 2 to 3 s each on 4 vCPUs, summing to 43 s.", "Its runs, timed or not, include those on the perfect crystal, and any on an element, but not those behind its hull of competing phases."]}}